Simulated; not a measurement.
{"formula": "TiNbO4", "space_group": "I-4m2", "property": "orbital make-up of the electronic states", "method": {"name": "r²SCAN+U (U = 1.4 eV on Ti), with Löwdin's projections of the states", "program": "our DFT code", "known_error": "In our tests on eleven compounds of Cr to Ni, VASP's U, which acts on other orbitals than our DFT code's, gave the d states 1 to 9 points more of the valence edge, in one made the lowest empty state another band's, and moved the d states' centre up by up to 0.4 eV and the anion's p down by up to 0.6 in the five where those were compared, while another choice of orbitals often changes a share by 10 to 60% of itself."}, "notes": ["Our DFT code projects the states on free atoms' orbitals, made orthogonal by Löwdin's method, and our own script averages over energy, so counts and shares are approximate.", "A shell's centre is the mean energy of the middle 80% of its filled states, over all its element's atoms, and its marks are the means around their 10% and 90% points. Its count includes its share of the bonds, so a formally empty shell has one too.", "What a shell has below the lowest energy that is counted, as in the 2s bands of N, O and F, is left out, so its count can be short.", "Energies are from the Fermi level, and states are counted down to −12 eV. A shell may have gaps between its marks, so its centre is a mean and needn't be a level. Weight in a distant band can pull a mark far out, and the centre too.", "The U lowers the filled states of the shell that it acts on and raises the empty ones, so these figures depend on its size.", "Densities of states are of both spins, and are converged to about 5%, except beside narrow peaks and in dips. Those at the Fermi level are averaged over about 0.1 eV, so beside a steep edge they take in its tail.", "The rest of the states lies in shells that aren't named, such as most elements' outer s, or in no orbital, as between the atoms. Most metals' empty p shells aren't projected on, so their neighbours' counts and shares take in part of that weight.", "The remaining notes are on the crystal's structure and ground state.", "r²SCAN+U can choose the wrong magnetic order, or give one to a crystal that really has none.", "A U can give moments to a compound with one d electron that really has none, as it does the metal SrVO₃, and VO₂, whose ions really pair."], "caution": "The crystal's structure or ground state is in some doubt; see the notes after the results.", "values": {"filled_shells": {"Ti 3d": {"electrons_per_atom": 2.0, "centre_eV": -4.55, "lower_mark_eV": -7.4, "upper_mark_eV": -0.2}, "Nb 4d": {"electrons_per_atom": 2.6, "centre_eV": -6.68, "lower_mark_eV": -8.3, "upper_mark_eV": -1.8}, "O 2p": {"electrons_per_atom": 4.9, "centre_eV": -5.63, "lower_mark_eV": -7.8, "upper_mark_eV": -4.0}}, "states_at_the_fermi_level_per_eV_per_atom": 0.22, "mean_states_per_eV_per_atom_in_ranges_from_the_fermi_level": {"−1.5 to 0 eV": 0.11, "−0.3 to 0 eV": 0.28, "0 to 0.3 eV": 0.18, "0 to 1.5 eV": 0.62}, "shares_at_the_fermi_level_percent": {"Nb 4d": 44, "Ti 3d": 43, "O 2p": 11, "the rest": 2}, "states_at_the_fermi_level_per_eV_per_atom_of_its_element": {"Ti 3d": 0.55, "Nb 4d": 0.57, "O 2p": 0.035}}, "structure": {"cell": {"a": 3.917, "c": 9.807}, "sites": [["Ti", "2a", 0, 0, 0], ["Nb", "2c", 0, 0.5, 0.25], ["O", "4e", 0, 0, 0.2101], ["O", "4f", 0, 0.5, 0.048]], "relaxed_in": "r²SCAN+U (U = 1.4 eV on Ti)", "starting_structure": "a calculated one from the Alexandria database"}, "ground_state": {"method": "r²SCAN+U", "program": "our DFT code", "energy_above_hull_meV_per_atom": 34, "magnetic_order": "ferromagnetic", "kind_of_order_is_decided_in_this_method": false}, "notes_on_the_results": {"notes": ["Within 1.5 eV of the Fermi level the density of states, per eV and atom and averaged over about 0.1 eV, is highest (1.48) at +1.30 eV. Unaveraged, it is under 0.002, as in a gap or a very light band, from about −3.48 to −1.38 eV.", "The remaining notes are on the crystal's structure and ground state.", "The crystal lies 34 meV per atom above another structure of this formula, one from Alexandria in space group C2/m.", "The magnetic order is undecided, since the lowest states are too close to rank with confidence.", "The electrons with a U may settle in several states, and this is the lowest that a search found in this cell.", "The crystal comes out as a metal with its U, which suits insulators: a U favours moments, and an order of charges or orbitals that would open a gap can be missed."]}, "run_times": {"this_property": ["Our DFT code, r²SCAN+U single point with density of states (6 atoms, 10×10×10 k-mesh, 18×18×18 k-mesh for the density of states, spin-polarised): 59 s on 16 vCPUs (Intel Xeon)."]}}